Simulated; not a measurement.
{"material": "ZrPd₃ on AlGaN₂(0001)", "family": "contacts to nitride semiconductors", "design": {"semiconductor": "AlGaN2", "face": "(0001)", "contact": "ZrPd3"}, "name": "ZrPd₃ on AlGaN₂(0001)", "semiconductor": "AlGaN2", "semiconductor_face": "(0001)", "contact": "ZrPd3", "contact_structure": "relaxed from COD 1523504", "contact_space_group": "P6_3/mmc", "spin": "none, so any magnetic order is left out", "terminating_element": null, "segregated_element": null, "method": "Periodic cells of alternating semiconductor and contact, each with two interfaces and its own orientation of the contact, which takes the strain. The learned potential PET-MAD chose each cell's endings and arrangement. Our DFT code then relaxed all but the semiconductor's middle in r²SCAN (PAW, 480 eV). A barrier joins r²SCAN's Fermi level to the bulk's HSE06 band edges through the electrostatic potential in that middle, with spin–orbit coupling in the valence edge. It is the named face's, and the interface energy is the mean of that face's and the opposite one's. The interface energy is against the bulk semiconductor and the strained contact, whose strain energy is the learned potential's, at the chemical potentials given, which are in the middle of any range that is left free, and against the pure element for any added atoms. That with no reservoir has each cell at the potentials that favour it least, of those that the two crystals allow with the difference between the two mixed elements held as given. A relaxation has settled once its forces are under 0.12 eV/Å and the next step promises under 0.03 eV, or once they are under 0.35 eV/Å and two steps have gained under 0.03 eV.", "check_against_measurements": {"summary": "This method failed its comparison with measurements on such contacts. Against published electron barriers of 13 contacts on GaN and AlN, it was 1.16 eV off (root mean square), though studies of n-type and p-type layers differ by more than that among themselves. Within one study, the difference between two contacts was 1.00 eV off, which is worse than the 0.42 eV of predicting none. AlGaN₂, BN, most compounds and interface energies are unchecked. That comparison came before the search was made to favour stoichiometric faces, and a rerun of most of its cases was still worse than predicting none. The calculated gaps of GaN and AlN are 3.15 and 5.61 eV, against a measured 3.43 (Liu et al., MRS Proceedings) and 6.02 (Physical Review B 82, 075208, 2010). So these values are this method's, and aren't known to be a real contact's.", "properties": {}}, "notes": ["across this face the ordered alloy is a stack of pure planes, and each face is tried with only three of its four endings, so which parent compound's layer the contact meets, and a surplus of up to a plane, needn't be a preference", "on this polar face the barrier is rough, as the potential's slope in the semiconductor's middle is followed in a straight line to the face", "every interface is clean and at 0 K; the search lets the outer 3 to 4 Å of each crystal mix, which for a reactive metal can take up most or all of the contact, as that may be only 11 Å thick", "the search is short and can miss the lowest arrangement, and the barriers have no image lowering or band bending", "the k-mesh is shifted to leave out the zone's centre, so states at a band's very edge aren't sampled; a negative barrier means that the Fermi level lies in the band, and its size is rough", "VASP supplied the band edges' small steps from the k-mesh to the true extrema, and the spin–orbit shift", "the two mixed elements' chemical potentials differ as the energies of formation of AlN and GaN do, or as nearly as the contact allows", "in choosing the cells, any more or less N than a stoichiometric face has was priced at whichever end of the semiconductor's range of chemical potentials favours it least", "AlGaN₂ is an ordered crystal, which stands for the alloy with equal parts", "the search could add or remove outer atoms, so the element that meets the contact needn't be the one that usually ends this face"], "caution": "Some of these results are doubtful; see the notes after them.", "electron_barrier_eV": 1.9, "hole_barrier_eV": 2.28, "hse06_band_gap_eV": 4.18, "interface_energy_J_per_m2": 1.52, "interface_energy_with_no_reservoir_J_per_m2": 1.66, "values_are": "means over the cells", "cells_without_a_result": 0, "barrier_standard_error_eV": 0.19, "barrier_standard_error_is": "from the 0.27 eV by which such a contact's cells usually scatter", "chemical_potentials_against_the_elements_eV": {"Al": -2.6, "Ga": -0.65, "N": -0.65, "Zr": -1.72, "Pd": -0.57}, "cells": [{"contact_face": "(10-10)", "contact_strains_percent": [1.7, -3.5], "area_angstrom2": 51.4, "formula": "Al24Ga30N54Pd33Zr12", "electron_barrier_eV": 1.89, "hole_barrier_eV": 2.29, "interface_energy_J_per_m2": 1.49, "rough_electron_barrier_at_the_opposite_face_eV": 2.28, "k_mesh": [6, 4, 1], "largest_force_eV_per_angstrom": 0.096, "relaxation_settled": true, "thickest_mixed_layer_angstrom": 1.8, "contact_atoms": 45, "contact_atoms_over_3.6_angstrom_from_the_semiconductors": 28, "structure_from_the_learned_potential": {"lattice_angstrom": [[0.0, 5.448, 0.0], [-9.436, 0.0, 0.0], [-3.422, -1.472, 37.667]], "species": ["Pd", "Pd", "Pd", "Pd", "Pd", "Pd", "Zr", "Pd", "Pd", "Zr", "Pd", "Pd", "Zr", "N", "N", "N", "N", "N", "N", "Ga", "Ga", "Ga", "Ga", "Ga", "Ga", "N", "N", "N", "N", "N", "N", "Al", "Al", "Al", "Al", "Al", "Al", "N", "N", "N", "N", "N", "N", "Ga", "Ga", "Ga", "Ga", "Ga", "Ga", "N", "N", "N", "N", "N", "N", "Al", "Al", "Al", "Al", "Al", "Al", "N", "N", "N", "N", "N", "N", "Ga", "Ga", "Ga", "Ga", "Ga", "Ga", "N", "N", "N", "N", "N", "N", "Al", "Al", "Al", "Al", "Al", "Al", "N", "N", "N", "N", "N", "N", "Ga", "Ga", "Ga", "Ga", "Ga", "Ga", "N", "N", "N", "N", "N", "N", "Al", "Al", "Al", "Al", "Al", "Al", "N", "N", "N", "N", "N", "N", "Ga", "Ga", "Ga", "Ga", "Ga", "Zr", "Ga", "Pd", "Pd", "Pd", "Pd", "Pd", "Zr", "Pd", "Pd", "Zr", "Pd", "Zr", "Pd", "Pd", "Pd", "Zr", "Pd", "Pd", "Pd", "Pd", "Pd", "Pd", "Zr", "Pd", "Pd", "Zr", "Pd", "Zr", "Pd", "Pd", "Pd", "Zr"], "cartesian_positions_angstrom": [[-7.582, 3.269, -15.638], [-0.52, 1.914, -14.949], [-0.535, 4.608, -14.891], [-5.252, 1.899, -14.846], [-5.222, 4.67, -14.839], [-2.838, 0.567, -14.132], [-2.938, 3.289, -13.991], [-7.584, 4.655, -13.269], [-7.646, 1.974, -13.106], [-0.396, 0.484, -12.506], [-5.168, 3.325, -12.541], [-0.821, 3.179, -12.501], [-4.744, 0.631, -12.01], [-3.237, 5.471, -10.574], [-6.205, 5.446, -10.555], [-1.543, 2.749, -10.492], [-7.858, 2.711, -10.575], [-0.037, 0.066, -10.487], [-4.723, 2.595, -10.539], [-7.848, 4.527, -9.988], [-3.076, 1.828, -9.84], [-1.623, 4.561, -9.878], [-6.372, 1.818, -9.819], [-9.395, 1.899, -9.798], [-4.721, 4.416, -9.773], [-1.588, 4.552, -7.916], [-7.859, 4.546, -7.963], [-3.139, 1.816, -7.898], [-6.292, 1.81, -7.88], [0.004, 1.832, -7.866], [-4.716, 4.51, -7.866], [0.008, 5.449, -7.346], [-7.86, 2.746, -7.312], [-1.57, 2.738, -7.306], [-6.308, -0.01, -7.321], [-3.141, -0.0, -7.303], [-4.717, 2.698, -7.286], [-6.295, 5.444, -5.436], [-7.862, 2.732, -5.428], [-3.148, 5.45, -5.426], [-4.718, 2.718, -5.416], [0.001, -0.002, -5.449], [-1.576, 2.729, -5.426], [-7.868, 4.543, -4.754], [-9.435, 1.815, -4.764], [-4.722, 4.54, -4.755], [-6.296, 1.813, -4.754], [-1.569, 4.545, -4.756], [-3.142, 1.816, -4.748], [-7.864, 4.54, -2.798], [-9.436, 1.816, -2.798], [-4.718, 4.54, -2.798], [-6.291, 1.816, -2.798], [-1.573, 4.54, -2.798], [-3.145, 1.816, -2.798], [-6.291, 5.448, -2.226], [-7.864, 2.724, -2.226], [-3.145, 5.448, -2.226], [-4.718, 2.724, -2.226], [0.0, 0.0, -2.226], [-1.573, 2.724, -2.226], [-6.291, 5.448, -0.334], [-7.864, 2.724, -0.334], [-3.145, 5.448, -0.334], [-4.718, 2.724, -0.334], [0.0, 0.0, -0.334], [-1.573, 2.724, -0.334], [-7.864, 4.54, 0.334], [-9.436, 1.816, 0.334], [-4.718, 4.54, 0.334], [-6.291, 1.816, 0.334], [-1.573, 4.54, 0.334], [-3.145, 1.816, 0.334], [-7.864, 4.54, 2.3], [-9.436, 1.816, 2.3], [-4.718, 4.54, 2.3], [-6.291, 1.816, 2.3], [-1.573, 4.54, 2.3], [-3.145, 1.816, 2.3], [-6.291, 5.448, 2.872], [-7.864, 2.724, 2.872], [-3.145, 5.448, 2.872], [-4.718, 2.724, 2.872], [0.0, 0.0, 2.872], [-1.573, 2.724, 2.872], [-6.292, 5.451, 4.773], [-7.861, 2.724, 4.778], [-3.149, 5.449, 4.768], [-4.724, 2.724, 4.778], [0.001, 0.001, 4.768], [-1.574, 2.723, 4.771], [-7.863, 4.544, 5.422], [-9.436, 1.816, 5.421], [-4.72, 4.544, 5.421], [-6.292, 1.812, 5.435], [-1.573, 4.544, 5.414], [-3.147, 1.816, 5.42], [-4.718, 4.544, 7.395], [-7.864, 4.543, 7.395], [-1.572, 4.548, 7.379], [-0.0, 1.816, 7.399], [-3.145, 1.816, 7.398], [-6.29, 1.806, 7.44], [-1.572, 2.738, 7.929], [-4.706, 2.74, 7.94], [-7.875, 2.739, 7.942], [-3.143, -0.004, 7.952], [-0.002, 5.444, 7.953], [-6.292, 5.417, 7.979], [-1.573, 2.759, 9.824], [-3.149, 5.44, 9.857], [-9.436, 5.44, 9.858], [-4.723, 2.755, 9.857], [-7.86, 2.755, 9.861], [-6.294, 5.401, 9.913], [-6.291, 1.799, 10.322], [-3.18, 1.822, 10.531], [-9.404, 1.823, 10.534], [-4.736, 4.538, 10.736], [-7.851, 4.538, 10.741], [-1.574, 4.553, 10.899], [-1.582, 1.776, 12.679], [-3.864, 3.175, 12.863], [-8.745, 3.178, 12.87], [-8.706, 0.441, 12.891], [-3.896, 0.441, 12.885], [-6.304, 4.483, 13.382], [-6.303, 1.78, 13.8], [-1.583, 3.182, 14.672], [-1.582, 0.401, 14.68], [-8.618, 4.512, 15.333], [-3.963, 1.796, 15.398], [-3.981, 4.511, 15.316], [-8.639, 1.796, 15.413], [-6.3, 3.137, 16.196], [-6.302, 0.444, 16.196], [-1.583, 1.792, 17.076], [-1.578, 4.514, 17.132], [-8.648, 0.428, 17.862], [-8.65, 3.16, 17.867], [-3.952, 0.421, 17.844], [-3.951, 3.159, 17.845], [-6.301, 1.792, 18.633], [-6.31, 4.515, 18.716], [-1.573, 3.172, 19.534], [-1.573, 0.414, 19.525], [-8.655, 1.795, 20.37], [-3.936, 4.504, 20.303], [-3.926, 1.782, 20.291], [-8.66, 4.518, 20.339], [-6.303, 0.431, 21.151], [-6.295, 3.164, 21.155], [-1.592, 4.541, 22.092]]}, "structure_relaxed_in_r2scan": {"lattice_angstrom": [[0.0, 5.448, 0.0], [-9.436, 0.0, 0.0], [-3.526, -1.205, 37.626]], "species": ["Pd", "Pd", "Pd", "Pd", "Pd", "Pd", "Zr", "Pd", "Pd", "Zr", "Pd", "Pd", "Zr", "N", "N", "N", "N", "N", "N", "Ga", "Ga", "Ga", "Ga", "Ga", "Ga", "N", "N", "N", "N", "N", "N", "Al", "Al", "Al", "Al", "Al", "Al", "N", "N", "N", "N", "N", "N", "Ga", "Ga", "Ga", "Ga", "Ga", "Ga", "N", "N", "N", "N", "N", "N", "Al", "Al", "Al", "Al", "Al", "Al", "N", "N", "N", "N", "N", "N", "Ga", "Ga", "Ga", "Ga", "Ga", "Ga", "N", "N", "N", "N", "N", "N", "Al", "Al", "Al", "Al", "Al", "Al", "N", "N", "N", "N", "N", "N", "Ga", "Ga", "Ga", "Ga", "Ga", "Ga", "N", "N", "N", "N", "N", "N", "Al", "Al", "Al", "Al", "Al", "Al", "N", "N", "N", "N", "N", "N", "Ga", "Ga", "Ga", "Ga", "Ga", "Zr", "Ga", "Pd", "Pd", "Pd", "Pd", "Pd", "Zr", "Pd", "Pd", "Zr", "Pd", "Zr", "Pd", "Pd", "Pd", "Zr", "Pd", "Pd", "Pd", "Pd", "Pd", "Pd", "Zr", "Pd", "Pd", "Zr", "Pd", "Zr", "Pd", "Pd", "Pd", "Zr"], "cartesian_positions_angstrom": [[-7.479, 3.003, -15.709], [-0.429, 1.64, -14.96], [-0.434, 4.342, -14.917], [-5.131, 1.631, -14.867], [-5.107, 4.397, -14.832], [-2.717, 0.282, -14.133], [-2.845, 2.998, -13.991], [-7.492, 4.347, -13.293], [-7.541, 1.683, -13.227], [-0.256, 0.245, -12.533], [-5.065, 3.0, -12.508], [-0.726, 2.936, -12.506], [-4.775, 0.266, -12.158], [-3.268, 5.446, -10.575], [-6.196, 5.436, -10.544], [-1.542, 2.734, -10.5], [-7.851, 2.706, -10.532], [-0.036, 0.028, -10.49], [-4.715, 2.691, -10.428], [-7.828, 4.516, -9.97], [-3.108, 1.817, -9.893], [-1.653, 4.54, -9.902], [-6.327, 1.815, -9.855], [-9.4, 1.877, -9.826], [-4.721, 4.452, -9.697], [-1.59, 4.554, -7.919], [-7.857, 4.55, -7.94], [-3.131, 1.809, -7.899], [-6.291, 1.807, -7.873], [0.002, 1.823, -7.87], [-4.719, 4.528, -7.801], [0.004, 5.448, -7.35], [-7.86, 2.739, -7.331], [-1.572, 2.734, -7.327], [-6.313, 0.002, -7.302], [-3.135, 0.01, -7.296], [-4.712, 2.689, -7.297], [-6.297, 5.445, -5.41], [-7.86, 2.73, -5.428], [-3.142, 5.45, -5.408], [-4.715, 2.715, -5.41], [-0.001, -0.003, -5.439], [-1.574, 2.729, -5.427], [-7.87, 4.54, -4.76], [-9.434, 1.816, -4.775], [-4.719, 4.538, -4.762], [-6.295, 1.816, -4.759], [-1.567, 4.541, -4.761], [-3.139, 1.818, -4.754], [-7.864, 4.54, -2.798], [-9.436, 1.816, -2.798], [-4.718, 4.54, -2.798], [-6.291, 1.816, -2.798], [-1.573, 4.54, -2.798], [-3.145, 1.816, -2.798], [-6.291, 5.448, -2.226], [-7.864, 2.724, -2.226], [-3.145, 5.448, -2.226], [-4.718, 2.724, -2.226], [0.0, 0.0, -2.226], [-1.573, 2.724, -2.226], [-6.291, 5.448, -0.334], [-7.864, 2.724, -0.334], [-3.145, 5.448, -0.334], [-4.718, 2.724, -0.334], [0.0, 0.0, -0.334], [-1.573, 2.724, -0.334], [-7.864, 4.54, 0.334], [-9.436, 1.816, 0.334], [-4.718, 4.54, 0.334], [-6.291, 1.816, 0.334], [-1.573, 4.54, 0.334], [-3.145, 1.816, 0.334], [-7.864, 4.54, 2.3], [-9.436, 1.816, 2.3], [-4.718, 4.54, 2.3], [-6.291, 1.816, 2.3], [-1.573, 4.54, 2.3], [-3.145, 1.816, 2.3], [-6.291, 5.448, 2.872], [-7.864, 2.724, 2.872], [-3.145, 5.448, 2.872], [-4.718, 2.724, 2.872], [0.0, 0.0, 2.872], [-1.573, 2.724, 2.872], [-6.291, 5.45, 4.766], [-7.858, 2.723, 4.77], [-3.15, 5.449, 4.764], [-4.723, 2.723, 4.77], [0.005, 0.001, 4.765], [-1.572, 2.722, 4.766], [-7.858, 4.54, 5.43], [-9.431, 1.817, 5.425], [-4.724, 4.54, 5.429], [-6.291, 1.809, 5.444], [-1.572, 4.544, 5.413], [-3.15, 1.817, 5.424], [-4.723, 4.541, 7.389], [-7.858, 4.54, 7.39], [-1.572, 4.547, 7.366], [0.006, 1.816, 7.391], [-3.15, 1.816, 7.389], [-6.291, 1.803, 7.417], [-1.572, 2.732, 7.928], [-4.721, 2.732, 7.97], [-7.86, 2.732, 7.974], [-3.15, -0.006, 7.947], [0.005, 5.442, 7.949], [-6.291, 5.43, 8.012], [-1.571, 2.744, 9.809], [-3.148, 5.435, 9.839], [-9.434, 5.435, 9.842], [-4.733, 2.735, 9.864], [-7.846, 2.734, 9.869], [-6.292, 5.41, 9.923], [-6.288, 1.791, 10.567], [-3.184, 1.819, 10.548], [-9.396, 1.819, 10.554], [-4.747, 4.521, 10.743], [-7.836, 4.521, 10.75], [-1.573, 4.551, 10.827], [-1.581, 1.78, 12.668], [-3.858, 3.175, 12.859], [-8.746, 3.175, 12.868], [-8.706, 0.444, 12.868], [-3.9, 0.446, 12.86], [-6.302, 4.498, 13.338], [-6.305, 1.79, 13.654], [-1.584, 3.176, 14.648], [-1.584, 0.406, 14.656], [-8.626, 4.521, 15.306], [-3.97, 1.798, 15.348], [-3.98, 4.52, 15.289], [-8.635, 1.799, 15.362], [-6.302, 3.139, 16.148], [-6.302, 0.447, 16.143], [-1.58, 1.793, 17.023], [-1.578, 4.515, 17.089], [-8.647, 0.43, 17.811], [-8.646, 3.157, 17.81], [-3.953, 0.426, 17.787], [-3.953, 3.157, 17.786], [-6.3, 1.792, 18.576], [-6.304, 4.515, 18.658], [-1.578, 3.177, 19.453], [-1.579, 0.408, 19.455], [-8.651, 1.796, 20.325], [-3.936, 4.507, 20.237], [-3.937, 1.788, 20.26], [-8.671, 4.514, 20.276], [-6.308, 0.416, 21.09], [-6.302, 3.17, 21.097], [-1.581, 4.528, 22.022]]}}, {"contact_face": "(0001)", "contact_strains_percent": [-3.5, -3.5], "area_angstrom2": 25.7, "formula": "Al12Ga15N27Pd21Zr7", "electron_barrier_eV": 1.92, "hole_barrier_eV": 2.27, "interface_energy_J_per_m2": 1.56, "rough_electron_barrier_at_the_opposite_face_eV": 1.47, "k_mesh": [6, 6, 1], "largest_force_eV_per_angstrom": 0.029, "relaxation_settled": true, "thickest_mixed_layer_angstrom": 0.0, "contact_atoms": 28, "contact_atoms_over_3.6_angstrom_from_the_semiconductors": 20, "structure_from_the_learned_potential": {"lattice_angstrom": [[0.0, 5.448, 0.0], [-4.718, -2.724, 0.0], [1.57, -0.903, 40.03]], "species": ["Zr", "Pd", "Pd", "Pd", "Pd", "Pd", "Pd", "Zr", "N", "N", "N", "Ga", "Ga", "Ga", "N", "N", "N", "Al", "Al", "Al", "N", "N", "N", "Ga", "Ga", "Ga", "N", "N", "N", "Al", "Al", "Al", "N", "N", "N", "Ga", "Ga", "Ga", "N", "N", "N", "Al", "Al", "Al", "N", "N", "N", "Ga", "Ga", "Ga", "Al", "N", "N", "N", "Al", "Al", "N", "N", "Ga", "Ga", "Ga", "N", "Zr", "Pd", "Pd", "Pd", "Pd", "Pd", "Pd", "Zr", "Zr", "Pd", "Pd", "Pd", "Pd", "Pd", "Pd", "Zr", "Zr", "Pd", "Pd", "Pd"], "cartesian_positions_angstrom": [[-0.003, 3.626, -15.19], [-2.329, -0.466, -15.091], [-2.384, 2.238, -15.087], [-0.014, 0.934, -15.088], [-1.577, 3.557, -12.842], [-3.867, -0.421, -12.845], [-3.996, 2.31, -12.841], [-1.574, 0.908, -12.081], [-0.076, 0.042, -10.565], [-1.573, 2.634, -10.563], [-3.07, 0.042, -10.561], [-3.22, 1.857, -9.844], [-1.573, 4.452, -9.845], [-4.643, -0.866, -9.846], [-1.571, 4.525, -7.906], [-3.158, 1.822, -7.905], [-4.706, -0.901, -7.907], [-1.573, 2.717, -7.308], [-0.005, 0.003, -7.308], [-3.139, 0.002, -7.308], [-3.144, 0.002, -5.433], [-0.004, 0.002, -5.433], [-1.573, 2.722, -5.433], [-4.718, -0.907, -4.751], [-1.574, 4.54, -4.751], [-3.147, 1.817, -4.751], [-4.718, -0.908, -2.798], [-1.573, 4.54, -2.798], [-3.145, 1.816, -2.798], [-3.145, 0.0, -2.226], [0.0, 0.0, -2.226], [-1.573, 2.724, -2.226], [-3.145, 0.0, -0.334], [0.0, 0.0, -0.334], [-1.573, 2.724, -0.334], [-4.718, -0.908, 0.334], [-1.573, 4.54, 0.334], [-3.145, 1.816, 0.334], [-4.718, -0.908, 2.3], [-1.573, 4.54, 2.3], [-3.145, 1.816, 2.3], [-3.145, 0.0, 2.872], [0.0, 0.0, 2.872], [-1.573, 2.724, 2.872], [-3.147, 0.002, 4.776], [-0.002, 0.001, 4.774], [-1.573, 2.726, 4.762], [-4.727, -0.904, 5.424], [-1.572, 4.533, 5.424], [-3.14, 1.824, 5.424], [-1.572, 2.726, 8.006], [-3.132, 1.827, 7.398], [-4.733, -0.901, 7.4], [-1.571, -0.923, 7.398], [-3.146, 0.002, 7.918], [-4.718, 2.724, 7.93], [-3.147, 0.0, 9.79], [-4.72, 2.725, 9.815], [-1.586, -0.83, 10.541], [-4.646, -0.935, 10.541], [-3.208, 1.767, 10.54], [-1.575, 2.724, 10.003], [-1.578, 2.722, 12.994], [-3.951, -1.381, 12.97], [-1.558, -0.001, 12.972], [-3.949, 1.38, 12.97], [-0.788, 4.08, 15.349], [-3.151, 2.728, 15.351], [-0.799, 1.358, 15.352], [-3.151, -0.004, 15.387], [-4.724, 2.722, 17.814], [-2.355, 4.069, 17.745], [-2.356, 1.381, 17.746], [-0.028, 2.722, 17.745], [-0.795, 1.365, 20.146], [-3.145, 2.724, 20.149], [-0.793, 4.08, 20.149], [-3.151, -0.002, 20.134], [-1.581, 2.721, 22.674], [-3.957, -1.381, 22.512], [-1.554, -0.006, 22.511], [-3.947, 1.387, 22.512]]}, "structure_relaxed_in_r2scan": {"lattice_angstrom": [[0.0, 5.448, 0.0], [-4.718, -2.724, 0.0], [1.563, -0.909, 39.903]], "species": ["Zr", "Pd", "Pd", "Pd", "Pd", "Pd", "Pd", "Zr", "N", "N", "N", "Ga", "Ga", "Ga", "N", "N", "N", "Al", "Al", "Al", "N", "N", "N", "Ga", "Ga", "Ga", "N", "N", "N", "Al", "Al", "Al", "N", "N", "N", "Ga", "Ga", "Ga", "N", "N", "N", "Al", "Al", "Al", "N", "N", "N", "Ga", "Ga", "Ga", "Al", "N", "N", "N", "Al", "Al", "N", "N", "Ga", "Ga", "Ga", "N", "Zr", "Pd", "Pd", "Pd", "Pd", "Pd", "Pd", "Zr", "Zr", "Pd", "Pd", "Pd", "Pd", "Pd", "Pd", "Zr", "Zr", "Pd", "Pd", "Pd"], "cartesian_positions_angstrom": [[0.01, 3.634, -15.118], [-2.316, -0.453, -15.038], [-2.368, 2.243, -15.04], [-0.009, 0.943, -15.034], [-1.566, 3.541, -12.799], [-3.845, -0.417, -12.792], [-3.997, 2.314, -12.801], [-1.562, 0.908, -12.143], [-0.071, 0.039, -10.53], [-1.57, 2.642, -10.529], [-3.077, 0.042, -10.536], [-3.214, 1.855, -9.851], [-1.574, 4.46, -9.851], [-4.648, -0.868, -9.848], [-1.574, 4.528, -7.887], [-3.157, 1.822, -7.886], [-4.708, -0.902, -7.885], [-1.574, 2.718, -7.315], [-0.005, 0.002, -7.314], [-3.141, 0.002, -7.313], [-3.143, 0.001, -5.422], [-0.003, 0.001, -5.422], [-1.573, 2.721, -5.423], [-4.718, -0.908, -4.758], [-1.573, 4.538, -4.757], [-3.147, 1.816, -4.758], [-4.718, -0.908, -2.798], [-1.573, 4.54, -2.798], [-3.145, 1.816, -2.798], [-3.145, 0.0, -2.226], [0.0, 0.0, -2.226], [-1.573, 2.724, -2.226], [-3.145, 0.0, -0.334], [0.0, 0.0, -0.334], [-1.573, 2.724, -0.334], [-4.718, -0.908, 0.334], [-1.573, 4.54, 0.334], [-3.145, 1.816, 0.334], [-4.718, -0.908, 2.3], [-1.573, 4.54, 2.3], [-3.145, 1.816, 2.3], [-3.145, 0.0, 2.872], [0.0, 0.0, 2.872], [-1.573, 2.724, 2.872], [-3.146, -0.001, 4.769], [-0.0, 0.0, 4.77], [-1.574, 2.724, 4.753], [-4.728, -0.902, 5.429], [-1.573, 4.529, 5.429], [-3.137, 1.821, 5.429], [-1.573, 2.724, 8.033], [-3.128, 1.826, 7.388], [-4.736, -0.899, 7.388], [-1.575, -0.928, 7.388], [-3.147, -0.0, 7.931], [-4.719, 2.723, 7.928], [-3.146, -0.001, 9.788], [-4.72, 2.724, 9.784], [-1.575, -0.812, 10.566], [-4.636, -0.954, 10.561], [-3.229, 1.766, 10.563], [-1.575, 2.724, 10.024], [-1.572, 2.723, 12.924], [-3.959, -1.374, 12.976], [-1.544, -0.016, 12.979], [-3.931, 1.395, 12.977], [-0.781, 4.082, 15.343], [-3.144, 2.733, 15.341], [-0.792, 1.362, 15.342], [-3.144, 0.004, 15.327], [-4.718, 2.725, 17.736], [-2.345, 4.063, 17.711], [-2.349, 1.384, 17.71], [-0.028, 2.723, 17.711], [-0.791, 1.365, 20.097], [-3.141, 2.723, 20.098], [-0.79, 4.079, 20.095], [-3.147, -0.002, 20.084], [-1.575, 2.724, 22.569], [-3.95, -1.386, 22.446], [-1.545, -0.004, 22.446], [-3.945, 1.387, 22.448]]}}], "notes_on_the_results": {"notes": ["in 1 of its 2 cells the two crystals have mixed, so the interface isn't abrupt: the barrier there is that of the mixed layer found, and not of the contact's own crystal and face, and the interface energy includes the heat of that reaction, as far as this thin cell and short search let it go", "the search could add or remove atoms at the chemical potentials given, as if from a reservoir, and the interface energy includes what that gained; had the two crystals been their only source, with pure elements left over or the alloy's proportions shifted, the same cells would give 1.66 J/m², or less if those elements reacted in turn"]}, "run_times": ["structure search with the learned potential PET-MAD, 2 runs (82 to 153 atoms): 514 to 745 s each on 16 vCPUs (AMD EPYC).", "r²SCAN relaxation in our DFT code, 2 runs (82 to 153 atoms): 261 to 543 s each on 16 vCPUs (AMD EPYC).", "r²SCAN single point in our DFT code (153 atoms): 865 s on 16 vCPUs (AMD EPYC).", "r²SCAN single point in our DFT code (82 atoms): 94 s on 16 vCPUs (AMD EPYC)."]}